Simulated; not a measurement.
{"material": "amorphous SiO₂/largely crystalline HfO₂ with an oxide layer of Sr, at 10.9×10¹⁴ cations/cm²", "family": "thinner and thicker dipole layers between amorphous silica and largely crystalline hafnia", "design": {"dopant": "Sr", "codopant": null, "share": 50, "cations": 12}, "added_cations_1e14_per_cm2": {"Sr": 10.88}, "method": "Learned potentials made this structure. NEP89 quenched the two films, and PET-MAD relaxed them, and then, with every mass set to 25 u, melted the middle of the stack at 5000 K, held it at 3200 K for 4.5 ps, cooled it to 1400 K in 9 ps and then to 100 K, and relaxed it. r²SCAN at 500 eV (PAW, Γ point, dipole correction) then relaxed it for up to 12 steps, towards 0.12 eV/Å. Atoms tagged 0 stayed where the potentials put them, and those tagged 2 moved as one body. The undoped stacks' and crystalline oxides' values were calculated beforehand in the DFT code, with the same PAW files. A threshold shift is the vacuum step of a blank, which is the same stack with a layer of HfO₂, less this stack's. The blank's layer has as many cations as this one. What HSE06 adds to the blank is taken from a blank with eight. No cell was tested for whether bonds still join the silica to the hafnia.", "check_against_measurements": "At this dose the method failed its check. With La, Al and Y, mean shifts from the blank were 0.37 V off, where predicting no shift gives 0.29, though the three came out in the measured order. From the stack with no layer, which wasn't the check's zero, they were 0.20 V off. The measured values were interpolated or scaled from other doses, and the other elements and quantities are unchecked at this one. Measured with Sr alone, in other stacks: the most negative of five caps of unknown dose (Kirsch et al., Applied Physics Letters, 2008), whose shifts were 0.25 to 0.6 V in size (Sivasubramani et al., VLSI Symposium 2007).", "limits": "There is no silicon channel, gate metal or fixed charge, and the layer was put at the interface by hand. The potentials have no explicit long-range electrostatics. PET-MAD's energies favour large dipoles more than r²SCAN's do, so it probably exaggerates differences between layers. The slab's free faces can set its gap. The melt's height is fixed by an assumed volume for each oxide, which the added thickness mostly repeats.", "note": "This is one small glass. Its step scatters from glass to glass by 0.6 to 1.2 V, depending on the layer, so only the mean of many is a prediction. A state's shares are as the DFT code divides it among the atoms, and another division would give other shares.", "zero_of_the_shifts": "The blank only adds HfO₂ to HfO₂, which should shift nothing, yet its vacuum step lies 0.41 ± 0.05 V from that of the stack with no layer, for an unknown cause. So the zero of these shifts is unsure by about that much, and those from the blank were mostly more negative than the measured ones.", "threshold_shift_of_all_cells_V": {"mean": -1.608, "standard_error": 0.092, "cells": 128, "mean_from_the_stack_with_no_layer": -1.198}, "r2SCAN": {"vacuum_step_hafnia_less_silica_eV": -1.489, "slab_gap_eV": 4.031, "highest_filled_state_shares": {"O": 0.95, "Si": 0.03, "Hf": 0.0, "Sr": 0.02}, "lowest_empty_state_shares": {"O": 0.4, "Si": 0.0, "Hf": 0.6, "Sr": 0.0}, "threshold_shift_V": -0.434, "largest_force_left_eV_per_angstrom": 0.104, "dopants": {"Sr": {"effective_coordination_number": 5.11, "oxygen_bond_angstrom": 2.535, "share_of_its_oxygens_on_Si": 0.66, "share_of_its_oxygens_on_Hf": 0.34}}, "Si_O_Si_bridges": 39, "oxygens_on_one_Si": 18, "O_O_bonds": 0}, "structure_from_the_learned_potentials": {"cell_angstrom": [10.5, 10.5, 31.0], "elements": "O O O O O O Si O Si Si Si O O O O O Si Si Si O O O O O O Si Si Si O O O Si O O O O Si O O O O Si O O O O Si Si O O Si Si O O Si O O O O O Si Si Si Si O O O Si O O O Si O O Hf O O Hf Hf Hf O O O Hf O O O O Hf O O O Hf O O Hf O O O O Hf O Hf O O Hf O O O O O O Hf Hf Hf O Hf Hf O O O Hf Hf O Hf O O O Hf O Hf O O O O O O O O Hf Hf O O Hf O O O O Sr Sr Sr Sr Sr Sr Sr O Sr Sr O Sr O O O O Sr O O Sr", "tags": "010001100100101110101101100111011110100001101111011100001100000110101010222211121121122122122121222111221222211122111111122211121211212121222211111111111111111111111111", "positions_angstrom": [[2.609, 7.785, 8.499], [2.377, 9.021, 13.76], [5.663, 5.964, 8.716], [4.306, 8.141, 6.551], [8.296, 1.01, 6.388], [1.198, 5.562, 12.422], [3.034, 0.887, 16.139], [8.242, 5.737, 7.711], [5.286, 4.387, 8.65], [4.378, 0.913, 12.028], [10.488, 8.053, 6.665], [6.395, 3.799, 7.641], [2.52, 6.635, 15.601], [2.153, 3.563, 5.931], [5.38, 3.774, 10.105], [0.875, 1.368, 10.409], [0.31, 6.241, 11.273], [8.825, 5.439, 6.225], [1.296, 8.235, 9.278], [3.838, 4.085, 7.988], [2.91, 0.477, 11.499], [1.184, 7.519, 10.706], [0.274, 1.742, 6.221], [4.303, 2.361, 12.691], [4.63, 8.099, 14.732], [6.728, 1.001, 6.718], [0.624, 3.317, 6.465], [4.002, 6.507, 14.941], [7.73, 6.968, 9.987], [4.851, 10.058, 12.855], [6.477, 1.127, 8.346], [5.103, 0.651, 9.189], [9.595, 2.946, 9.878], [4.02, 0.306, 14.976], [7.725, 4.018, 15.169], [6.797, 8.0, 7.735], [0.428, 3.926, 9.605], [1.538, 8.068, 6.147], [9.853, 0.628, 8.416], [2.889, 5.972, 6.476], [6.051, 10.086, 6.294], [0.388, 2.154, 16.161], [1.749, 3.757, 10.477], [4.785, 4.361, 5.571], [1.618, 9.79, 9.419], [10.308, 5.382, 9.997], [2.262, 0.617, 10.033], [9.811, 1.3, 9.896], [9.567, 6.902, 5.927], [3.522, 1.198, 9.12], [8.463, 2.789, 14.357], [7.856, 6.764, 11.608], [9.976, 4.324, 5.895], [4.895, 9.647, 8.616], [7.15, 6.618, 8.528], [6.222, 2.207, 5.734], [9.411, 1.938, 15.469], [8.748, 0.725, 10.902], [7.487, 4.775, 5.462], [0.604, 3.731, 8.02], [3.409, 4.463, 6.454], [5.507, 8.925, 7.297], [6.265, 3.812, 6.02], [3.86, 9.431, 14.06], [4.146, 5.564, 13.647], [0.049, 7.833, 8.317], [5.503, 0.821, 10.776], [2.859, 7.511, 6.916], [7.222, 7.931, 12.499], [9.984, 9.557, 6.316], [3.055, 10.214, 17.246], [9.77, 0.587, 6.809], [8.867, 3.627, 23.524], [1.874, 8.878, 23.531], [7.118, 10.292, 24.009], [3.618, 1.232, 25.538], [0.124, 4.708, 21.849], [1.911, 3.385, 21.468], [3.484, 6.102, 20.234], [5.369, 2.379, 25.112], [5.389, 5.2, 20.014], [7.553, 6.754, 18.27], [3.623, 8.923, 25.489], [7.076, 0.955, 20.182], [5.566, 10.017, 19.671], [1.871, 6.156, 23.721], [7.12, 6.483, 25.533], [3.824, 7.759, 21.245], [7.119, 5.042, 24.008], [1.87, 3.628, 23.527], [7.095, 10.145, 21.904], [5.372, 3.625, 23.525], [3.619, 10.291, 24.013], [8.573, 9.886, 19.772], [8.869, 8.876, 23.527], [8.698, 8.804, 21.43], [0.121, 6.482, 25.536], [5.368, 0.904, 23.724], [7.12, 1.233, 25.534], [5.752, 2.352, 19.624], [8.766, 8.059, 17.218], [3.542, 6.774, 18.424], [8.868, 2.38, 25.109], [3.621, 3.674, 25.483], [1.532, 7.265, 20.488], [1.872, 7.627, 25.113], [1.87, 0.906, 23.723], [0.119, 1.234, 25.536], [3.621, 6.481, 25.534], [3.606, 2.437, 21.168], [9.334, 6.949, 15.711], [3.606, 4.842, 21.929], [0.12, 10.293, 24.012], [3.62, 5.042, 24.007], [10.299, 0.465, 19.138], [8.762, 1.888, 19.643], [5.415, 3.505, 21.297], [7.33, 6.016, 20.148], [7.222, 4.797, 21.833], [1.601, 10.163, 19.739], [7.192, 2.288, 21.694], [5.37, 7.628, 25.109], [1.87, 2.379, 25.111], [0.119, 8.924, 25.487], [5.309, 9.054, 21.407], [3.594, 10.175, 21.885], [6.806, 7.686, 21.131], [8.87, 0.903, 23.721], [1.947, 9.043, 21.365], [5.368, 8.876, 23.524], [0.175, 5.852, 19.99], [9.204, 7.059, 20.672], [5.37, 6.154, 23.719], [0.041, 9.682, 21.85], [7.117, 8.925, 25.484], [0.346, 2.207, 21.039], [7.12, 3.676, 25.485], [10.14, 9.497, 17.739], [0.117, 3.675, 25.482], [0.119, 5.043, 24.009], [8.87, 7.628, 25.112], [8.87, 6.155, 23.721], [8.913, 4.614, 19.74], [9.016, 3.252, 21.289], [7.229, 1.894, 13.76], [1.543, 1.21, 15.452], [5.057, 5.886, 16.019], [7.288, 5.366, 12.134], [5.337, 8.12, 17.368], [1.742, 8.232, 17.663], [7.1, 6.479, 14.503], [3.703, 4.915, 11.428], [3.706, 1.082, 19.155], [5.315, 3.136, 14.806], [2.668, 4.696, 17.148], [9.397, 3.2, 13.118], [7.419, 10.221, 12.6], [7.494, 3.13, 11.315], [9.496, 6.905, 11.974], [0.742, 7.326, 14.099], [0.181, 6.301, 18.105], [0.753, 3.716, 16.0], [0.349, 1.773, 17.749], [3.645, 2.298, 16.69], [9.181, 4.698, 17.014], [7.302, 8.82, 16.314], [1.97, 4.631, 19.796], [1.161, 3.001, 12.785]]}, "structure_after_r2SCAN": {"cell_angstrom": [10.5, 10.5, 31.0], "elements": "O O O O O O Si O Si Si Si O O O O O Si Si Si O O O O O O Si Si Si O O O Si O O O O Si O O O O Si O O O O Si Si O O Si Si O O Si O O O O O Si Si Si Si O O O Si O O O Si O O Hf O O Hf Hf Hf O O O Hf O O O O Hf O O O Hf O O Hf O O O O Hf O Hf O O Hf O O O O O O Hf Hf Hf O Hf Hf O O O Hf Hf O Hf O O O Hf O Hf O O O O O O O O Hf Hf O O Hf O O O O Sr Sr Sr Sr Sr Sr Sr O Sr Sr O Sr O O O O Sr O O Sr", "tags": "010001100100101110101101100111011110100001101111011100001100000110101010222211121121122122122121222111221222211122111111122211121211212121222211111111111111111111111111", "positions_angstrom": [[2.609, 7.785, 8.499], [2.336, 8.981, 13.746], [5.663, 5.964, 8.716], [4.306, 8.141, 6.551], [8.296, 1.01, 6.388], [1.22, 5.505, 12.407], [3.002, 0.842, 16.153], [8.242, 5.737, 7.711], [5.286, 4.387, 8.65], [4.368, 0.881, 12.035], [10.488, 8.053, 6.665], [6.395, 3.799, 7.641], [2.519, 6.589, 15.623], [2.153, 3.563, 5.931], [5.383, 3.754, 10.097], [0.838, 1.307, 10.463], [0.337, 6.212, 11.268], [8.825, 5.439, 6.225], [1.296, 8.227, 9.278], [3.838, 4.085, 7.988], [2.897, 0.468, 11.508], [1.185, 7.504, 10.705], [0.274, 1.742, 6.221], [4.299, 2.324, 12.712], [4.595, 8.065, 14.714], [6.728, 1.001, 6.718], [0.624, 3.317, 6.465], [4.009, 6.47, 14.973], [7.738, 6.947, 9.993], [4.819, 10.014, 12.852], [6.477, 1.127, 8.346], [5.095, 0.651, 9.183], [9.598, 2.928, 9.882], [3.962, 0.265, 14.972], [7.711, 3.981, 15.184], [6.797, 8.0, 7.735], [0.435, 3.893, 9.604], [1.538, 8.068, 6.147], [9.853, 0.628, 8.416], [2.889, 5.972, 6.476], [6.051, 10.086, 6.294], [0.359, 2.115, 16.211], [1.751, 3.677, 10.478], [4.785, 4.361, 5.571], [1.613, 9.783, 9.418], [10.348, 5.36, 9.987], [2.246, 0.607, 10.044], [9.79, 1.279, 9.901], [9.567, 6.902, 5.927], [3.507, 1.191, 9.127], [8.436, 2.734, 14.391], [7.878, 6.729, 11.612], [9.976, 4.324, 5.895], [4.895, 9.647, 8.616], [7.15, 6.618, 8.528], [6.222, 2.207, 5.734], [9.38, 1.906, 15.526], [8.7, 0.721, 10.891], [7.487, 4.775, 5.462], [0.604, 3.731, 8.02], [3.409, 4.463, 6.454], [5.507, 8.925, 7.297], [6.265, 3.812, 6.02], [3.82, 9.391, 14.053], [4.154, 5.479, 13.71], [0.049, 7.833, 8.317], [5.483, 0.794, 10.779], [2.859, 7.511, 6.916], [7.276, 7.908, 12.514], [9.984, 9.557, 6.316], [3.039, 10.17, 17.261], [9.77, 0.587, 6.809], [8.823, 3.586, 23.559], [1.83, 8.837, 23.566], [7.073, 10.251, 24.044], [3.573, 1.191, 25.573], [0.08, 4.683, 21.882], [1.867, 3.368, 21.497], [3.436, 6.078, 20.257], [5.325, 2.338, 25.147], [5.351, 5.18, 20.055], [7.52, 6.744, 18.314], [3.579, 8.882, 25.524], [7.044, 0.946, 20.218], [5.533, 10.001, 19.7], [1.826, 6.116, 23.756], [7.076, 6.442, 25.568], [3.791, 7.755, 21.225], [7.075, 5.001, 24.042], [1.826, 3.588, 23.561], [7.053, 10.131, 21.939], [5.328, 3.584, 23.56], [3.574, 10.25, 24.047], [8.531, 9.856, 19.815], [8.825, 8.835, 23.562], [8.648, 8.775, 21.467], [0.076, 6.442, 25.57], [5.324, 0.864, 23.758], [7.075, 1.192, 25.568], [5.717, 2.346, 19.656], [8.734, 8.018, 17.234], [3.499, 6.744, 18.452], [8.824, 2.339, 25.144], [3.576, 3.633, 25.518], [1.488, 7.228, 20.544], [1.827, 7.586, 25.148], [1.826, 0.865, 23.758], [0.074, 1.193, 25.571], [3.577, 6.44, 25.569], [3.561, 2.424, 21.193], [9.304, 6.903, 15.734], [3.555, 4.826, 21.959], [0.075, 10.252, 24.046], [3.576, 5.001, 24.042], [10.258, 0.419, 19.184], [8.733, 1.869, 19.687], [5.371, 3.49, 21.322], [7.294, 6.002, 20.184], [7.191, 4.766, 21.863], [1.569, 10.112, 19.761], [7.141, 2.263, 21.737], [5.326, 7.588, 25.144], [1.825, 2.338, 25.146], [0.074, 8.883, 25.522], [5.272, 9.04, 21.436], [3.554, 10.148, 21.923], [6.763, 7.67, 21.165], [8.825, 0.862, 23.756], [1.911, 9.016, 21.397], [5.324, 8.836, 23.559], [0.13, 5.832, 20.028], [9.16, 7.027, 20.733], [5.326, 6.113, 23.754], [-0.002, 9.654, 21.881], [7.073, 8.884, 25.518], [0.308, 2.186, 21.096], [7.075, 3.635, 25.52], [10.095, 9.461, 17.785], [0.072, 3.634, 25.517], [0.075, 5.002, 24.043], [8.826, 7.588, 25.147], [8.826, 6.114, 23.756], [8.87, 4.587, 19.769], [8.971, 3.235, 21.328], [7.202, 1.834, 13.813], [1.504, 1.171, 15.487], [5.072, 5.902, 16.068], [7.285, 5.342, 12.14], [5.295, 8.12, 17.39], [1.703, 8.206, 17.69], [7.102, 6.45, 14.5], [3.704, 4.843, 11.464], [3.664, 1.05, 19.181], [5.299, 3.099, 14.833], [2.64, 4.671, 17.182], [9.377, 3.133, 13.153], [7.385, 10.2, 12.586], [7.492, 3.113, 11.327], [9.515, 6.839, 11.982], [0.732, 7.239, 14.114], [0.123, 6.292, 18.148], [0.722, 3.678, 16.068], [0.328, 1.722, 17.797], [3.607, 2.254, 16.705], [9.133, 4.654, 17.06], [7.281, 8.779, 16.327], [1.92, 4.608, 19.813], [1.128, 2.89, 12.754]]}, "run_times": ["melt and quench of 2 cells with the learned potential PET-MAD, 64 runs (168 atoms): 3,206 to 5,577 s each on 4 vCPUs (AMD EPYC, Intel Xeon).", "r²SCAN relaxation, 128 runs (168 atoms): 98 to 1,326 s each on 16 vCPUs (AMD EPYC, Intel Xeon).", "HSE06 single point, 4 runs (168 atoms): 426 to 1,154 s each on 16 vCPUs (AMD EPYC, Intel Xeon)."]}